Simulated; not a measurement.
{"formula": "Tl3ScPu2Te6", "space_group": "C2/m", "property": "magnetic ground state among collinear orders", "method": {"name": "r²SCAN+rVV10", "program": "dft", "known_error": "On compounds of Ce, Yb and the actinides in our tests, it told rightly whether a magnet has a net moment or is an antiferromagnet in 29 of 41, and gave moments to 30 of 43 that have no magnetic order."}, "notes": ["The moments are spins alone, and a site's is that within a sphere whose radius is about 0.4 of its atom's shortest bond.", "A label such as Te2 counts that element's sites, in the structure's order.", "The values with spin–orbit coupling rest on a further run, with no atom moved and the spins started along c. All the others leave it out. A small change in an actinide's spin doesn't show that the coupling matters little.", "A partly filled 5f shell has several states in r²SCAN, and a calculation can end in one that is up to 0.1 eV per atom above the lowest, with another gap and another ranking of the magnetic orders.", "The moments on plutonium are the spins alone, without the orbital moment, which opposes the spin and is usually as large or larger. The real moments on plutonium, and their order, may be quite different, or they may vanish. With five 5f electrons plutonium's real moment is about 1 μB at most, and with six it is zero, so a larger spin here doesn't mean a larger real moment.", "The ground state's band edges weren't searched for again with spin–orbit coupling, so its gap with that may be too wide. The ground state's two gaps alone don't show whether spin–orbit coupling has inverted the bands."], "caution": "Some of these results are doubtful; see the notes after them.", "values": {"magnetic_order": "antiferromagnetic", "kind_of_order_is_decided_in_this_method": true, "net_moment_μB_per_formula_unit": 0.0, "site_moments_μB": {"Pu": [4.98, -4.98], "Te2": [0.05, -0.05]}, "with_spin_orbit": {"sizes_of_spin_moments_μB": {"Pu": 4.78}}, "without_it_on_the_same_k_points": {"sizes_of_spin_moments_μB": {"Pu": 4.98}}, "list_of_orders": [{"order": "the ground state's order (spins opposed in all of the Pu–Pu pairs at 4.41 Å, none at 4.46 Å and all at 8.36 Å)", "energy_meV_per_magnetic_atom": -87}, {"order": "spins opposed in all of the Pu–Pu pairs at 4.41 Å, none at 4.46 Å and none at 8.36 Å", "energy_meV_per_magnetic_atom": -86}, {"order": "spins opposed in none of the Pu–Pu pairs at 4.41 Å, half at 4.46 Å and all at 8.36 Å", "energy_meV_per_magnetic_atom": -85}, {"order": "spins opposed in none of the Pu–Pu pairs at 4.41 Å, half at 4.46 Å and none at 8.36 Å", "energy_meV_per_magnetic_atom": -84}, {"order": "parallel spins", "energy_meV_per_magnetic_atom": 0}]}, "structure": {"cell": {"a": 7.645, "b": 13.374, "c": 8.401, "beta": 108.02}, "sites": [["Tl", "2a", 0, 0, 0], ["Tl", "4g", 0, 0.3268, 0], ["Sc", "2d", 0, 0.5, 0.5], ["Pu", "4h", 0, 0.1654, 0.5], ["Te", "4i", 0.2557, 0, 0.7179], ["Te", "8j", 0.2286, 0.3417, 0.7117]], "relaxed_in": "r²SCAN+rVV10", "starting_structure": "a calculated one from the Alexandria database"}, "ground_state": {"method": "r²SCAN+rVV10", "program": "dft", "energy_above_hull_meV_per_atom": 4}, "notes_on_the_results": {"notes": ["By their coarse meshes of k-points, the list's energies can be several meV off.", "Spins are opposed in all of the Pu–Pu pairs at 4.42 Å and in none at 4.44 Å.", "This is the lowest state found from 12 collinear starts. The list's distances and energies, per Pu, are from rougher runs with fewer k-points, on the structure relaxed from parallel spins. With the two compared states relaxed and with the full k-points, this state lies 4.0 meV per Pu below parallel spins. The list leaves out further states, from −84 up. In the list, the state at 0 is a metal.", "The list's differences are far larger than the final runs', so its states probably have other fillings of the orbitals, and those differences aren't couplings of the spins.", "In r²SCAN+rVV10, a gap as narrow as this crystal's is often half the real one, or less."]}}